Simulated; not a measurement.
{"formula": "HfCo3Al2", "space_group": "P4/mmm", "property": "magnetic ordering temperature, exchange couplings and magnons", "method": {"name": "r²SCAN linear response, with a classical Monte Carlo", "program": "The DFT code and UppASD 6.0.2"}, "notes": ["The spins are turned slightly, with all the electrons free to relax, and the energy is mapped on E = −Σ J e·e over pairs of unit vectors, so a positive J favours parallel spins.", "The model leaves out anisotropy, which can hold a collinear order against a small gain.", "The Curie–Weiss temperature is much rougher than an ordering temperature, and can have the wrong sign where couplings compete.", "A coupling's neighbours are the number of such pairs that an atom of its first site has, on average.", "An element's sites are numbered as they come in the structure.", "The values leave out spin–orbit coupling.", "The remaining notes are on the crystal's structure and ground state.", "r²SCAN puts the magnetic metals Cr, Fe and Co too low in energy beside many of their compounds, so one that has been made can seem unstable, most of all where that element is among its competing phases.", "r²SCAN can give a metal moments that are too large, or that the real one lacks, and can choose the wrong order."], "caution": "Some of these results are doubtful; see the notes after them.", "values": {"neel_temperature_K": null, "mean_field_temperature_K": null, "curie_weiss_temperature_K": -4.3, "model_keeps_the_order": false, "magnon_bandwidth_meV": null, "mean_spins_with_what_they_induce_μB": {"Co1": 0.64, "Co2": 0.73}, "chief_couplings": [{"pair": "Co1–Co2", "distance_Å": 2.82, "neighbours": 2, "spins": "parallel", "J_meV": 5.5}, {"pair": "Co1–Co2", "distance_Å": 4.08, "neighbours": 8, "spins": "half opposed", "J_meV": -6.5}, {"pair": "Co1–Co1", "distance_Å": 2.95, "neighbours": 2, "spins": "parallel", "J_meV": 4.8}, {"pair": "Co1–Co1", "distance_Å": 2.95, "neighbours": 2, "spins": "opposed", "J_meV": -2.4}, {"pair": "Co1–Co1", "distance_Å": 4.18, "neighbours": 4, "spins": "opposed", "J_meV": -9.1}, {"pair": "Co1–Co1", "distance_Å": 5.9, "neighbours": 2, "spins": "parallel", "J_meV": 9.9}, {"pair": "Co1–Co1", "distance_Å": 5.9, "neighbours": 2, "spins": "parallel", "J_meV": 0.0}, {"pair": "Co2–Co2", "distance_Å": 2.95, "neighbours": 4, "spins": "half opposed", "J_meV": 5.8}, {"pair": "Co2–Co2", "distance_Å": 3.3, "neighbours": 1, "spins": "parallel", "J_meV": 35.1}, {"pair": "Co2–Co2", "distance_Å": 4.18, "neighbours": 4, "spins": "opposed", "J_meV": -6.1}, {"pair": "Co2–Co2", "distance_Å": 5.9, "neighbours": 4, "spins": "parallel", "J_meV": 9.4}]}, "structure": {"cell": {"a": 2.952, "c": 8.941}, "sites": [["Hf", "1a", 0, 0, 0], ["Co", "1d", 0.5, 0.5, 0.5], ["Co", "2h", 0.5, 0.5, 0.1846], ["Al", "2g", 0, 0, 0.3445]], "relaxed_in": "r²SCAN", "starting_structure": "a guess, made by putting other elements into a known structure and scaling its cell"}, "ground_state": {"method": "r²SCAN", "program": "dft", "energy_above_hull_meV_per_atom": 118, "magnetic_order": "antiferromagnetic"}, "notes_on_the_results": {"notes": ["In this calculation it is a metal.", "All of one atom's couplings add up to: Co1 +90.7, Co2 +113 meV. In such a sum each counts as positive where it favours this order. The model fades them out between 12 and 24 Å, and each sum is of the faded ones, though the chief couplings are given whole. Pairs that the crystal's symmetry relates have different couplings in this order, which no Heisenberg model on a rigid lattice would give. One cause may be that the order strains the cell, so that the pairs' lengths differ from those listed by up to 0.10 Å. The couplings are therefore averaged, and then add up to: Co1 +77.5, Co2 +128 meV. In the model, parallel spins lie 59 meV per spin above this order, with the structure held.", "In the model this order is stable against every small turn, so no spiral, canting or other order lies lower. That is for the averaged couplings. With those that were calculated, a small turn lowers this order's energy markedly, so a canted state or another order may lie lower.", "In a classical Monte Carlo (UppASD) it orders at 351 K, against 471 K in mean field. Moments this small change their size as they turn, which the model leaves out, so the temperatures may be wrong by a factor of two or more. Couplings that oppose this order cancel 37% of those that favour it. The Monte Carlo's figure is sensitive to errors in that share.", "Magnons, by UppASD's linear spin-wave theory without anisotropy: their band is 558 meV wide, and long waves travel at 110 km/s in the fastest direction. The long waves' speed in the slowest direction couldn't be settled. The higher magnons would be broadened by the electrons' spin flips. The model holds these small moments at a fixed size, so its magnons may be far off.", "Since the couplings that were calculated leave this order far from stable, neither its ordering temperatures nor its magnons count as values.", "The response is on a k-mesh of 576 points, with a smearing of 0.1 eV.", "A metal's distant couplings converge slowly. In our test on 142 metals of up to 16 atoms, by the force theorem, a k-mesh 1.5 times as fine, with the couplings faded out by 36 Å, changed the mean-field temperature by a median 1%. It changed those stiffnesses and magnon speeds that we would give as values by a median 3%, and one in ten by over 14%, and it reversed the order's stability against small turns in 9 of the metals.", "The remaining notes are on the crystal's structure and ground state.", "In its magnetic order, a distortion strains the crystal by up to 1.7%, which is averaged out in the structure that is given."]}, "run_times": {"this_property": ["r²SCAN single point (12 atoms, 135 k-points, spin-polarised, light settings): 22 s on 4 vCPUs (Intel Xeon).", "r²SCAN single point with exchange couplings (12 atoms, 576 k-points, spin-polarised): 9.7 min on 16 vCPUs (Intel Xeon).", "UppASD, classical Heisenberg Monte Carlo temperature scan with the model's ground state and spin waves (6 spins and 6,658 couplings per cell, supercells of some thousands of spins): 6.9 min on 4 vCPUs (AMD EPYC).", "Together these used 3.1 vCPU-hours."]}}